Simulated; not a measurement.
{"what": "The passage of one Rh atom through monolayer 1H-NbS₂ with two S vacancies, one in each face and as close as they can be.", "series": ["Metals through monolayer 1H-NbS₂ with two S vacancies, one in each face and as close as they can be (the metal changes)", "Rh through openings in monolayer 1H-NbS₂ (the opening changes)", "Rh through sheets with two chalcogen vacancies, one in each face and as close as they can be (the sheet changes)"], "method": "Plane-wave PAW DFT in our DFT code, with a smooth cutoff about 450 eV, Gaussian smearing of 0.1 eV, a dipole correction and a search for lower electronic states at each minimum and top. Structures, and every value that names no other method, are from rev-vdW-DF2 on a shifted 2×2 k-mesh, at its own lattice constant. The values of r²SCAN+rVV10, RPBE are single points at those structures, and not their own minima or saddles. RPBE has no dispersion. In our tests r²SCAN+rVV10 made cells of this sheet magnetic with no guest, which is probably false and makes that method's values noisy. Each value under energies includes the change that rev-vdW-DF2 gave on a shifted 4×4 k-mesh. The periodic cell is neutral, with one guest, and the sheet free-standing, with no substrate, metal film or field. Energies are static, with no zero-point or thermal terms, and with collinear spin and no spin–orbit coupling.", "search": "The learned potential PET-MAD-S 1.6 proposed the structures: it dropped the atom on up to ten spots of each face (or of one, where they're alike) and put it at 16 random places in the sheet, all within 2.5 Å of the defect's middle, and relaxed 11 ways through, of which 2 had their minima relaxed in DFT. The minima and tops given here were then relaxed in rev-vdW-DF2, with every atom free and the cell fixed, the tops by a climbing elastic band. The atom was also dropped into the widest channel, and straight over the potential's best landing, in rev-vdW-DF2 itself. The path is the lowest over all those hops, which may be joined through copies by symmetry. Hops that looked far lower than the highest weren't climbed. No path was tried on which the atom stays behind in place of one of the sheet's, so a lower route may exist. The landings and the path were chosen on the coarser k-mesh. In choosing the deepest minimum, one more within 0.15 eV of the lowest was also compared on the finer one.", "lab_check": "The barriers are unchecked, as we found no measured one for a metal's passage through a known opening. Against related measurements, mostly on supported sheets or bulk crystals, r²SCAN+rVV10 missed two of our marks. Taking a top under the free atom's energy plus 0.3 eV as passable, it gave 4 of 5 reported outcomes (3 of them inferred with DFT's help), but not the only one that was blocked, Au at bilayer silica. For K on graphene it gave a binding 46% (0.46 eV) stronger, and a height just over 7% lower, than those on graphite, against marks of 25% and 7%. It met our marks on 6 bond lengths in graphene's holes (1.2% off on average; 4 are EXAFS fits of N-doped carbon powders) and on adatoms' sites and magnetism (5 of 6 right, but not Co's site).", "known_errors": "The search can miss a lower path or minimum. A second one, with other random starts and twice the effort, moved 5 of 58 random cases' barriers by over 0.1 eV: one down by 0.4 eV (53%), and four up by 8 to 14%. Another learned potential led DFT to a barrier over 0.1 eV lower in 2 of 27 (by 4 to 5%), and to such a deeper minimum in 1 of 28 (by 7% of its binding). Cells about twice as large moved 10 barriers by 0.05 eV on average (1.5% of their mean, but 45% of the smallest), and their binding energies by up to 7%, though the cases that depend most on the k-mesh weren't among them. In 4 cases VASP, on the same structures, differed by up to 0.02 eV in the barrier (at most 8%) and up to 0.13 eV in the binding energy (29% of that one).", "definitions": "A minimum counts if the guest has pulled none of the sheet's atoms from its place and lies within 3.3 Å of the defect's axis, or else only where no other was found. A landing is the lowest such one that an atom dropped from that side relaxed into, which can lie within the sheet, or at which the proposed paths stopped at over 2.1 Å from the middle on that side, if the way from there has the same top. A barrier is the path's top over that landing, so it leaves out the energy to get away again afterwards. The binding energy is the free atom's and the empty sheet's, less that of the deepest minimum that counts, which needn't lie on the path. A height is over the sheet's middle plane, as that lies about the atom. The solid metal is fcc Rh.", "empty_sheet": {"cell": "Nb16S30", "unstrained_lattice_constant_A": 3.332, "faces_are_alike": true, "widest_straight_channel_radius_to_the_nuclei_A": 1.89, "cell_moment_muB": {"rev-vdW-DF2": 0.0, "r²SCAN+rVV10": 1.86, "RPBE": 0.6}, "work_function_of_the_upper_face_eV": 6.1, "about": "This is the lowest form that was found from starts near the plain cut. One whose atoms have hopped to other sites could be lower.", "largest_move_as_the_opening_relaxed_A": 0.08}, "free_atom_moment_muB": {"rev-vdW-DF2": 3.0, "r²SCAN+rVV10": 3.0, "RPBE": 3.0}, "energies": {"barrier_from_above_eV": {"rev-vdW-DF2": 1.56, "r²SCAN+rVV10": 1.69, "RPBE": 1.76}, "binding_energy_eV": {"rev-vdW-DF2": 6.64, "r²SCAN+rVV10": 6.29, "RPBE": 5.45}, "top_over_the_free_atom_eV": {"rev-vdW-DF2": -5.08, "r²SCAN+rVV10": -4.6, "RPBE": -3.69}, "deepest_minimum_over_the_solid_metal_eV": {"rev-vdW-DF2": -0.53}, "top_over_the_solid_metal_eV": {"rev-vdW-DF2": 1.03}, "deepest_minimum_over_an_adatom_on_the_perfect_sheet_eV": {"rev-vdW-DF2": -1.74, "r²SCAN+rVV10": -2.16, "RPBE": -1.69}, "top_over_an_adatom_on_the_perfect_sheet_eV": {"rev-vdW-DF2": -0.18, "r²SCAN+rVV10": -0.47, "RPBE": 0.07}}, "agreement": {"barrier_from_above": "The 3 functionals span 0.20 eV (13% of rev-vdW-DF2's value), and agree on the sign.", "binding_energy": "The 3 functionals span 1.19 eV (18% of rev-vdW-DF2's value), and agree on the sign.", "top_over_the_free_atom": "The 3 functionals span 1.39 eV (27% of rev-vdW-DF2's value), and agree on the sign."}, "rates": {"about": "log₁₀ of the passages a second of an atom at the upper landing, by Arrhenius's law with an assumed, and not calculated, attempt frequency of 10¹³ per second. It leaves out getting away on the far side, and the atom's leaving by easier ways.", "at_100_C": {"rev-vdW-DF2": -8.1, "r²SCAN+rVV10": -9.8, "RPBE": -10.8, "spread_in_decades": 2.7}, "at_400_C": {"rev-vdW-DF2": 1.3, "r²SCAN+rVV10": 0.3, "RPBE": -0.2, "spread_in_decades": 1.5}}, "landing_from_above": {"height_A": 1.17, "nearest_neighbours_A": {"Nb": [2.45, 2.45, 2.46]}, "guest_hirshfeld_moment_muB": 0.0, "guest_bader_charge_e": -0.67, "largest_move_of_a_sheet_atom_A": 0.49, "cell_moment_muB": {"rev-vdW-DF2": 0.0, "r²SCAN+rVV10": 0.71, "RPBE": 0.0}, "work_function_of_the_upper_face_eV": 5.97}, "top_of_the_path": {"height_A": 0.0, "nearest_neighbours_A": {"Nb": [2.36, 2.36, 2.36]}, "guest_hirshfeld_moment_muB": 0.0, "guest_bader_charge_e": -0.76, "largest_move_of_a_sheet_atom_A": 0.48, "cell_moment_muB": {"rev-vdW-DF2": 0.0, "r²SCAN+rVV10": 3.07, "RPBE": 0.89}, "work_function_of_the_upper_face_eV": 6.09, "energy_of_bending_the_sheet_alone_eV": 0.82}, "path": {"about": "From above to below, in rev-vdW-DF2, without the finer mesh. Energies count from the landing from above, and the images' include the smearing's entropy.", "steps": [{"minimum_eV": 0.0, "height_A": 1.17, "nearest_neighbours_A": {"Nb": [2.45, 2.45, 2.46]}}, {"hop": "climbed", "top_eV": 1.55, "images_height_A": [1.17, 1.18, 0.98, 0.53, 0.0, -0.54, -0.97, -1.19, -1.16], "images_eV": [0.0, 0.0, 0.13, 0.97, 1.55, 0.96, 0.15, 0.0, 0.0], "images_cell_moment_muB": [0, 0, 0, 0, 0, 0, 0, 0, 0]}, {"minimum_eV": 0.0, "height_A": -1.17, "nearest_neighbours_A": {"Nb": [2.45, 2.45, 2.46]}}], "crosses_this_far_from_the_axis_A": 0.0}, "structures": {"about": "Cartesian positions in Å, from rev-vdW-DF2, of the guest and of 24 of the sheet's atoms about its way.", "cell": [[13.329, 0.0, 0.0], [-6.664, 11.543, 0.0], [0.0, 0.0, 17.0]], "empty": ["Nb -1.64 0.95 0.00", "Nb -3.34 3.89 0.00", "S -1.66 2.81 1.55", "S -1.66 2.81 -1.55", "Nb 1.71 -4.84 0.00", "Nb 0.00 -1.89 0.00", "S 1.60 -2.84 1.55", "S 1.60 -2.84 -1.55", "Nb 1.64 0.94 0.00", "S 3.26 0.03 1.55", "S 3.26 0.03 -1.55", "Nb -0.01 3.82 0.00", "S 1.65 2.81 1.55", "S 1.65 2.81 -1.55", "Nb 3.32 -1.92 0.00", "Nb 5.05 0.94 0.00", "Nb 3.34 3.89 0.00", "Nb -5.04 0.94 0.00", "S -3.26 0.03 1.55", "S -3.26 0.03 -1.55", "Nb -1.69 -4.84 0.00", "Nb -3.31 -1.91 0.00", "S -1.61 -2.84 1.55", "S -1.61 -2.84 -1.55"], "landing_from_above": ["Rh 0.00 -0.27 1.14", "Nb -1.79 1.05 0.12", "Nb -3.36 3.91 0.02", "S -1.69 2.90 1.65", "S -1.62 2.86 -1.50", "Nb 1.64 -4.86 -0.07", "Nb 0.00 -2.23 -0.35", "S 1.60 -2.84 1.46", "S 1.80 -2.92 -1.73", "Nb 1.79 1.05 0.12", "S 3.35 -0.01 1.62", "S 3.26 0.01 -1.53", "Nb 0.00 3.91 0.08", "S 1.69 2.90 1.65", "S 1.62 2.86 -1.49", "Nb 3.37 -1.93 0.00", "Nb 5.03 0.96 0.01", "Nb 3.36 3.91 0.02", "Nb -5.03 0.96 0.01", "S -3.35 -0.01 1.62", "S -3.26 0.01 -1.53", "Nb -1.64 -4.86 -0.07", "Nb -3.37 -1.93 -0.01", "S -1.60 -2.84 1.46", "S -1.80 -2.92 -1.73"], "top_of_the_path": ["Rh -0.01 0.01 0.00", "Nb -2.06 1.19 0.02", "Nb -3.38 3.91 0.00", "S -1.68 2.95 1.63", "S -1.68 2.94 -1.61", "Nb 1.69 -4.87 0.00", "Nb 0.01 -2.35 -0.02", "S 1.70 -2.92 1.61", "S 1.71 -2.92 -1.62", "Nb 2.04 1.17 0.00", "S 3.38 -0.02 1.61", "S 3.38 -0.02 -1.62", "Nb -0.01 3.88 0.00", "S 1.67 2.93 1.61", "S 1.67 2.93 -1.61", "Nb 3.37 -1.95 0.00", "Nb 5.06 0.97 0.00", "Nb 3.38 3.88 0.00", "Nb -5.08 0.97 0.00", "S -3.40 -0.02 1.62", "S -3.39 -0.01 -1.61", "Nb -1.67 -4.87 0.00", "Nb -3.36 -1.93 0.00", "S -1.70 -2.91 1.60", "S -1.71 -2.92 -1.62"]}, "run_times": ["relaxation with rev-vdW-DF2 in our DFT code (3 atoms): 11 s on 8 vCPUs (AMD EPYC).", "starting structures, relaxed by the learned potential PET-MAD-S 1.6 (46 atoms): 42 s on 4 vCPUs (AMD EPYC).", "rev-vdW-DF2 relaxations in our DFT code, with searches for lower electronic states, 23 runs (46 to 47 atoms): 75 to 375 s each on 16 vCPUs (AMD EPYC, Intel Xeon).", "a search for resting places and paths, by the learned potential PET-MAD-S 1.6 (47 atoms): 469 s on 8 vCPUs (AMD EPYC).", "rev-vdW-DF2 climbing elastic band in our DFT code, with a search for lower electronic states at its top, 3 runs (47 atoms): 435 to 495 s each on 16 vCPUs (AMD EPYC, Intel Xeon).", "single points in our DFT code, with searches for lower electronic states, by rev-vdW-DF2, r²SCAN+rVV10, RPBE, 5 runs (1 to 47 atoms): 40 to 1,635 s each on 16 vCPUs (AMD EPYC).", "single points in our DFT code, with searches for lower electronic states, by rev-vdW-DF2 (46 atoms): 87 s on 16 vCPUs (AMD EPYC).", "rev-vdW-DF2 relaxation of the solid metal in our DFT code (1 atoms): 13 s on 8 vCPUs (AMD EPYC)."]}